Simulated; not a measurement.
{"formula": "(H3O)In(HPO3)2", "space_group": "P6_3mc", "property": "dielectric response", "method": {"name": "r²SCAN perturbation theory for the field, and r²SCAN+rVV10 finite displacements for the vibrations, at 0 K", "program": "dft", "known_error": "In our tests against measurements, in r²SCAN, electronic permittivities of main-group and closed-shell compounds were typically 4% too high (65 crystals), but no tested crystal was molecular or hydrogen-bonded."}, "notes": ["Harmonic stretches of bonds to H lie several per cent above the real ones.", "The indices and the reflectance, at normal incidence, hold well below the gap and above the vibrations, and the polarisability is by Clausius and Mossotti's relation. A single permittivity is a mean over directions, and the single index and the reflectance follow from the mean electronic permittivity. The principal indices are listed lowest first, and the birefringence is their spread.", "Tensors have x along a and y in the plane of a and b, and a Born tensor is that of the atom at its site's listed position, with a row for each direction of the field. An element's sites are numbered in the structure's order.", "The listed frequencies are harmonic, at Γ and transverse, with each degenerate set given once, and a negative one is imaginary. Stability away from Γ wasn't calculated.", "The remaining notes are on the crystal's structure and ground state.", "The gap in r²SCAN+rVV10 is typically 20 to 30% too narrow, by our tests."], "caution": "The crystal's structure or ground state is in some doubt; see the notes after the results.", "values": {"static_permittivity": null, "electronic_permittivity": 2.58, "ionic_permittivity": null, "refractive_index": 1.61, "principal_refractive_indices": [1.54, 1.639, 1.639], "birefringence": 0.1, "reflectance_below_the_gap": 0.054, "electronic_polarisability_Å3_per_formula_unit": 13.3, "static_permittivity_tensor": null, "electronic_permittivity_tensor": [[2.69, 0, 0], [0, 2.69, 0], [0, 0, 2.37]], "born_charges_e": [{"site": "In", "mean": 3.46, "tensor": [[3.83, 0, 0], [0, 3.83, 0], [0, 0, 2.72]]}, {"site": "H1", "mean": -0.16, "tensor": [[-0.17, 0, 0], [0, -0.17, 0], [0, 0, -0.14]]}, {"site": "H2", "mean": -0.21, "tensor": [[-0.21, 0, 0], [0, -0.21, 0], [0, 0, -0.22]]}, {"site": "H3", "mean": 0.7, "tensor": [[0.94, -0.26, -0.2], [-0.26, 0.64, 0.12], [-0.2, 0.12, 0.52]]}, {"site": "P1", "mean": 2.73, "tensor": [[3.38, 0, 0], [0, 3.38, 0], [0, 0, 1.42]]}, {"site": "P2", "mean": 3.01, "tensor": [[3.49, 0, 0], [0, 3.49, 0], [0, 0, 2.04]]}, {"site": "O1", "mean": -0.84, "tensor": [[-1.01, 0, 0], [0, -1.01, 0], [0, 0, -0.5]]}, {"site": "O2", "mean": -1.67, "tensor": [[-2.25, 0.5, 0.16], [0.5, -1.67, -0.09], [0.02, -0.01, -1.09]]}, {"site": "O3", "mean": -1.69, "tensor": [[-2.33, 0.68, 0.6], [0.68, -1.54, -0.35], [0.51, -0.3, -1.2]]}], "infrared_active_frequencies_cm-1": [-49, 94, 159, 183, 214, 261, 265, 290, 437, 451, 500, 523, 624, 972, 999, 1005, 1022, 1037, 1104, 1130, 1557, 2528, 2576, 3354, 3379], "permittivity_that_each_adds": null, "other_optical_frequencies_cm-1": [-519, -519, -69, -65, -56, 33, 56, 96, 160, 177, 196, 196, 231, 266, 274, 289, 435, 448, 503, 542, 643, 993, 1006, 1018, 1022, 1036, 1120, 1130, 1557, 2529, 2578, 3354, 3386], "highest_polar_longitudinal_frequency_cm-1": 3387}, "structure": {"cell": {"a": 5.52, "c": 12.239}, "sites": [["In", "2b", "1/3", "2/3", 0], ["H", "2a", 0, 0, 0.0477], ["H", "2b", "1/3", "2/3", 0.7421], ["H", "6c", 0.2346, 0.7654, 0.3335], ["P", "2a", 0, 0, 0.4336], ["P", "2b", "1/3", "2/3", 0.6285], ["O", "2b", "1/3", "2/3", 0.3091], ["O", "6c", 0.1515, 0.8485, 0.8916], ["O", "6c", 0.4858, 0.5142, 0.5941]], "relaxed_in": "r²SCAN+rVV10", "starting_structure": "a measured one from the Crystallography Open Database"}, "ground_state": {"method": "r²SCAN+rVV10", "program": "dft", "energy_above_hull_meV_per_atom": 55, "magnetic_order": "none"}, "notes_on_the_results": {"notes": ["The static permittivity is too unsure to count as a result. A vibration at Γ is imaginary, at 519i cm⁻¹, so in r²SCAN+rVV10 the crystal would distort, unless zero-point motion or heat holds it. The ions' response holds only at a minimum. Moving the atoms along the vibration at 519i cm⁻¹ would lower the space group to P6_3. From the electrons and the real vibrations alone, the static permittivity would be 11.3 in the plane of a and b and 4.17 along c, with a mean of 8.93. That leaves out a polar vibration that came out imaginary or at zero, so a real crystal's value may be far higher for a field along that vibration's dipole.", "The lowest optical vibration's kinetic energy is 87% H and 13% O, and the highest one's 99% H.", "By site, the lowest vibration's kinetic energy is 87% H3 and 13% O2.", "The remaining notes are on the crystal's structure and ground state.", "Its cell's c ends 7% shorter than in the measured structure from which it began. The calculation leaves out thermal and zero-point expansion."]}, "run_times": {"this_property": ["r²SCAN+rVV10 finite-difference Γ-point phonons with their ground state (30 atoms, 32 k-points): 77 s on 16 vCPUs (AMD EPYC).", "r²SCAN DFPT permittivity and Born charges with their ground state (30 atoms, 32 k-points, further k-points of its own for the field's response): 17 s on 16 vCPUs (AMD EPYC).", "Together these used 25 vCPU-minutes."]}}